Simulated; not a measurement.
{"title": "SbCl₃(g) → SbCl₂* + Cl*, at neighbouring atoms of two dimers in one row (bare Si and bare Si) on otherwise H-covered Si(001)-2×1", "sort": "dissociative adsorption", "process": "epitaxy on Si from the vapour, or its doping, pretreatment or contamination", "equation": "SbCl₃(g) → SbCl₂* + Cl*", "surface": "H-covered Si(001)-2×1: rows of dimers, eight to a cell. Each dangling bond bears H, except at the reacting site. The site is neighbouring atoms of two dimers in one row (Si and Si), which are bare. What it costs to uncover a site isn't counted. In the equation, * marks a group on the surface.", "molecules": ["antimony trichloride"], "series": [{"series": "dissociative adsorption, as the reaction changes (crystal: Si; face: (001)-2×1; cover of the other sites: H; at neighbouring atoms of two dimers in one row (bare Si and bare Si))", "what_changes": "the reaction", "here": "SbCl₃(g) → SbCl₂* + Cl*"}, {"series": "dissociative adsorption, as the site changes (reaction: SbCl₃(g) → SbCl₂* + Cl*; crystal: Si; face: (001)-2×1; cover of the other sites: H)", "what_changes": "the site", "here": "at neighbouring atoms of two dimers in one row (bare Si and bare Si)"}], "method": {"slab": "The slab has 7 atomic layers, and was built at the bulk's r²SCAN+rVV10 lattice constants. Its lowest two layers are held, as is the underside's ending of H. The top's reconstruction and cover were chosen, and weren't tested against others. For this record DFT relaxed all but the 64 held atoms of the slab's 158 (Si₁₁₂H₄₆), in a periodic cell of 15.37 by 15.37 Å at 90° (2.36 nm²) that is 27.5 Å high.", "dft": "Plane-wave PAW DFT in our DFT code, with a cutoff of 510 eV (around which the plane waves fade out), the single k-point (0.25, 0.25), Gaussian smearing of 0.02 eV and a dipole correction. Each gas is one molecule in a box, at the same cutoff. Structures were converged on r²SCAN+rVV10's own forces, to 0.03 eV/Å unless a doubt says otherwise, by our optimiser, in which a learned potential only chooses the next point. Each energy is then a single point with a search for lower electronic states, magnetic ones included. The values in HSE06-D3(BJ), rev-vdW-DF2, RPBE and ωB97M-V are such single points on r²SCAN+rVV10's structures, and not those methods' own minima or saddles. RPBE has no dispersion term, so can put a state that dispersion binds, as it does a large adsorbed molecule, far too high.", "search": "Paths were searched with the potential PET-MAD (PET-MAD-S 1.6, learned from r²SCAN without spin), with D3(BJ) added. From 2 choices of reacting atoms it relaxed 80 poses with the bonds half made, tried to climb from 16 of them to saddles, and drove the bonds from 10 other starts, and found 9 paths, repeats included. One of the lowest paths was then tried in DFT. A lower path, or another reaction altogether, may exist. Any barrier between the gas and the path's start wasn't searched for in DFT.", "zero_point_terms": "They are harmonic, from the vibrations of 13 atoms at and around the reacting bonds, with all the others held. Each is for r²SCAN+rVV10's own states, and needn't suit a method whose value is between others."}, "known_errors": ["This sort of step missed our check against measurements. Against 3 measured activation energies of hydrides' and HCl's sticking on Si(001) and Ge(001), with zero-point terms added and the lowest of our mechanisms for each, r²SCAN+rVV10 was off by 0.33 eV on average (98% of their mean size), and too low in each. On the same structures the error was 0.26 eV (77%) in HSE06-D3(BJ), 0.21 eV (62%) in rev-vdW-DF2, 0.19 eV (57%) in RPBE. An apparent activation energy of sticking is only a rough measure of the saddle's energy from the gas.", "In 94 random steps of this kind, a second search with two to four times the tries found a path more than 0.1 eV lower, or one with no barrier, in 6, where barriers averaged 1.0 eV. Six slower ones hadn't ended, and neither search can find a mechanism that wasn't among its routes.", "On our structures, mostly of non-metals, VASP's single points repeated 133 of r²SCAN+rVV10's barriers to 0.008 eV on average (1% of their mean size), and 159 reaction energies to 0.012 eV (1%). A finer k-mesh moved such values by under 0.01 eV on average (under 1%), and by 0.17 eV at most.", "Energies are electronic ones, extrapolated to no smearing, with no zero-point, thermal or entropy terms and no spin–orbit coupling. They hold for this slab and coverage, and the slab's size wasn't varied for this case."], "reacting_bonds": {"site_and_mechanism": "SbCl₂ goes to a surface Si atom and Cl to the other", "bonds_to_form": ["Sb159–Si15", "Cl160–Si11"], "bonds_to_break": ["Sb159–Cl160"]}, "outcome": "No barrier was found along this path. DFT followed it downhill to the reacted state. It starts 0.24 eV below the reactants apart, with the gas's nearest atom 3.8 Å from one of the surface's. That took a rough scan of the bonds' lengths out of a shallow minimum, which rose by no more than 0.01 eV.", "values": [{"quantity": "barrier from the path's start to its end", "definition": "No saddle was found, in r²SCAN+rVV10. The other methods didn't test that.", "eV": {"r²SCAN+rVV10": 0.0}}, {"quantity": "reaction energy", "definition": "The energy of the path's end less that of the reactants apart. It's negative where the step releases energy. The product is the minimum in which this path ends, and may not be the lowest.", "eV": {"r²SCAN+rVV10": -2.98, "HSE06-D3(BJ)": -3.3, "rev-vdW-DF2": -2.94, "RPBE": -1.82, "ωB97M-V": -3.49}, "agreement": "The slab's 4 methods with dispersion agree on the sign, and span 0.55 eV, or 18% of r²SCAN+rVV10's value. RPBE, without dispersion, has the same sign as r²SCAN+rVV10.", "zero_point_term_to_add_eV": {"r²SCAN+rVV10": 0.04}}, {"quantity": "reaction energy to the lowest product found", "definition": "The same equation's energy, to the lowest product of a separate search over sites and conformers, which a learned potential proposed and DFT relaxed. No path to that product was calculated. This case's series take this value. Its route or site, before it relaxed: SbCl₂ goes to a surface Si atom and Cl to the other. In it Si11 is bonded to Si27, Si23, Si12 and Sb159; Si15 is bonded to Cl160, Si27, Si31 and Si16; Sb159 is bonded to Cl162, Cl161 and Si11; Cl160 is bonded to Si15.", "eV": {"r²SCAN+rVV10": -3.11, "HSE06-D3(BJ)": -3.43, "rev-vdW-DF2": -3.08, "RPBE": -2.13, "ωB97M-V": -3.6}, "agreement": "The slab's 4 methods with dispersion agree on the sign, and span 0.52 eV, or 17% of r²SCAN+rVV10's value. RPBE, without dispersion, has the same sign as r²SCAN+rVV10."}], "states": {"about": "All of these are r²SCAN+rVV10's, unless a key names another method. An atom's number is its place in the cell, and a bonded neighbour is any atom within about 1.3 times the sum of the covalent radii, which at a saddle can be a mere contact. Energies count from the surface before the step, with any arriving gas far away. Stiff vibrations are the harmonic ones above 1300 cm⁻¹, of the atoms around the reacting bonds alone. Bader's charges are left out where their basins were doubtful, and on a slab with covalent bonds between like atoms, where their signs can mislead. Löwdin's are on another scale, and are too positive by the electrons that their orbitals miss, as their mean shows. Atoms' moments are Hirshfeld's. A slab's gap and edges are those of the whole thin slab at its k-points, surface states and underside included, so they aren't the material's own. Those points omit Γ, so they can overstate even the slab's gap, and serve only to compare states. Where a molecule has no bound empty level, its LUMO is a state of its box. The dipole is the whole cell's, and is positive where its positive end is on top.", "in_order": [{"state": "the surface before the step", "is": "a minimum", "stiff_vibrations_per_cm": [2157, 2160], "bonded_neighbours_Å": {"Si11": "Si27 2.34, Si23 2.34, Si12 2.40", "Si15": "Si31 2.34, Si27 2.34, Si16 2.40"}, "loewdin_charges_e": {"Si11": 0.03, "Si15": 0.02, "mean of all atoms": 0.04}, "moments_muB": {"cell": 0.0, "Si15": -0.57, "Si11": 0.57}, "gap_eV": {"r²SCAN+rVV10": 1.24, "HSE06-D3(BJ)": 1.55}, "band_edges_from_the_vacuum_eV": {"r²SCAN+rVV10": {"highest_filled": -5.13, "lowest_empty": -3.89}, "HSE06-D3(BJ)": {"highest_filled": -5.3, "lowest_empty": -3.74}}, "dipole_e_Å": 0.19}, {"state": "the arriving gas", "is": "a molecule of SbCl₃", "lengths_Å": {"Sb159–Cl160": 2.34}, "bonded_neighbours_Å": {"Sb159": "Cl161 2.34, Cl160 2.34, Cl162 2.34", "Cl160": "Sb159 2.34"}, "loewdin_charges_e": {"Sb159": 1.09, "Cl160": -0.29, "mean of all atoms": 0.05}, "homo_lumo_gap_eV": {"r²SCAN+rVV10": 5.18, "HSE06-D3(BJ)": 5.82}}, {"state": "the path's start", "is": "no minimum, but the point from which DFT's free relaxation began, as the potential's search placed it", "energy_eV": -0.24, "lengths_Å": {"Sb159–Si15": 4.46, "Cl160–Si11": 3.91, "Sb159–Cl160": 2.35}}, {"state": "the path's end", "is": "a minimum", "energy_eV": -2.98, "lengths_Å": {"Sb159–Si15": 2.63, "Cl160–Si11": 2.09, "Sb159–Cl160": 4.08}, "stiff_vibrations_per_cm": [2148, 2163], "bonded_neighbours_Å": {"Si11": "Cl160 2.09, Si23 2.35, Si27 2.37, Si12 2.40", "Si15": "Si27 2.35, Si31 2.36, Si16 2.41, Sb159 2.63", "Sb159": "Cl162 2.37, Cl161 2.38, Si15 2.63", "Cl160": "Si11 2.09"}, "loewdin_charges_e": {"Si11": 0.36, "Si15": -0.02, "Sb159": 0.77, "Cl160": -0.24, "mean of all atoms": 0.04}, "gap_eV": {"r²SCAN+rVV10": 1.95, "HSE06-D3(BJ)": 2.41}, "dipole_e_Å": 0.13}]}, "structures": {"about": "Positions in Å of the reacting groups and the atoms that hold them, with the vacuum along +z. The slab is periodic in its plane, so two bonded atoms may be printed a cell apart. The minima and saddles are r²SCAN+rVV10's.", "the path's start": "Si11 8.42 7.67 14.94; Si12 10.82 7.68 15.00; Si15 8.42 11.54 14.96; Si16 10.82 11.53 14.99; Si23 7.79 5.75 13.76; Si27 7.76 9.61 13.80; Si31 7.79 13.46 13.77; Sb159 8.27 11.06 19.39; Cl160 8.49 8.83 18.67; Cl161 5.94 11.08 19.59; Cl162 8.74 10.67 21.66", "the path's end": "Si11 8.49 7.64 14.97; Si12 10.88 7.68 14.95; Si15 8.42 11.53 14.97; Si16 10.83 11.53 14.98; Si23 7.81 5.75 13.75; Si27 7.78 9.59 13.81; Si31 7.79 13.47 13.79; Sb159 7.38 11.46 17.39; Cl160 7.99 7.45 16.99; Cl161 5.98 13.35 17.06; Cl162 5.71 9.88 16.82"}, "run_times": ["relaxations with the learned potential PET-MAD and D3(BJ) (158 atoms): 51 s on 8 vCPUs (AMD EPYC).", "r²SCAN+rVV10 relaxation in our DFT code, with the learned potential PET-MAD choosing the steps, 8 runs (158 to 162 atoms): 43 to 266 s each on 16 vCPUs (AMD EPYC, Intel Xeon).", "r²SCAN+rVV10 single point in our DFT code, with a search for lower electronic states, 10 runs (158 to 162 atoms): 177 to 384 s each on 16 vCPUs (AMD EPYC, AMD EPYC 9755).", "search for the step's paths with the learned potential PET-MAD and D3(BJ) (162 atoms): 1,432 s on 16 vCPUs (AMD EPYC).", "r²SCAN+rVV10 relaxation of a molecule in our DFT code, with the learned potential PET-MAD choosing the steps (4 atoms): 27 s on 8 vCPUs (Intel Xeon).", "r²SCAN+rVV10 single point of a molecule in our DFT code, with a search for lower electronic states (4 atoms): 29 s on 8 vCPUs (AMD EPYC).", "r²SCAN+rVV10 search for saddles and their ends in our DFT code, with the learned potential PET-MAD choosing the steps (162 atoms): 1,482 s on 16 vCPUs (AMD EPYC).", "search for the lowest product with the learned potential PET-MAD and D3(BJ) (162 atoms): 415 s on 16 vCPUs (AMD EPYC).", "rev-vdW-DF2 single point in our DFT code, with a search for lower electronic states, 3 runs (158 to 162 atoms): 75 to 379 s each on 16 vCPUs (AMD EPYC, Intel Xeon).", "RPBE single point in our DFT code, with a search for lower electronic states, 3 runs (158 to 162 atoms): 62 to 111 s each on 16 vCPUs (AMD EPYC).", "HSE06-D3(BJ) single point in our DFT code, with a search for lower electronic states, 2 runs (162 atoms): 25 to 30 s each on one H100.", "ωB97M-V single point in our DFT code, with a search for lower electronic states, 2 runs (162 atoms): 71 to 77 s each on one H100.", "rev-vdW-DF2 single point of a molecule in our DFT code, with a search for lower electronic states (4 atoms): 31 s on 8 vCPUs (Intel Xeon).", "RPBE single point of a molecule in our DFT code, with a search for lower electronic states (4 atoms): 16 s on 8 vCPUs (Intel Xeon).", "HSE06-D3(BJ) single point of a molecule in our DFT code, with a search for lower electronic states (4 atoms): 40 s on 8 vCPUs (Intel Xeon).", "ωB97M-V single point of a molecule in our DFT code, with a search for lower electronic states (4 atoms): 61 s on 8 vCPUs (Intel Xeon).", "HSE06-D3(BJ) single point in our DFT code, with a search for lower electronic states (158 atoms): 21 s on one H200.", "ωB97M-V single point in our DFT code, with a search for lower electronic states (158 atoms): 83 s on one H200.", "r²SCAN+rVV10 force constants by finite differences in our DFT code, 2 runs (158 to 162 atoms): 1,741 to 2,798 s each on 16 vCPUs (AMD EPYC, Intel Xeon).", "r²SCAN+rVV10 force constants by finite differences in our DFT code (4 atoms): 115 s on 8 vCPUs (Intel Xeon)."]}